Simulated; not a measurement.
{"formula": "Ca4Al6WO16", "space_group": "I-43m", "property": "the elastic constants, and the bulk, shear and Young's moduli", "method": {"name": "small strains, starting from the crystal as relaxed in revTPSS", "program": "VASP 6.6.1", "run_in": "revTPSS", "as_run": ["VASP strained the relaxed crystal, in revTPSS."], "in_general": "The cell is strained slightly along each independent direction, its atoms are relaxed, and the elastic constants are read from the stresses, in the ground state's own method and magnetic order. The moduli are Hill's means for a dense polycrystal at 0 K. They say how a perfect crystal gives at first, and nothing of when it yields or breaks. Our DFT code, VASP or ABINIT gives the forces and stresses, and our own scripts fit the constants to them. Outside our DFT code they also relax the atoms, and they correct VASP's stress for its cutoff."}, "notes": ["VASP strained the relaxed crystal, in revTPSS."], "values": {"bulk_modulus_in_GPa": 84, "shear_modulus_in_GPa": 34, "Young's_modulus_in_GPa": 91}, "structure": {"cell": {"a": 9.414}, "sites": [["Ca", "8c", 0.2491, 0.2491, 0.2491], ["Al", "12d", 0.25, 0.5, 0], ["W", "2a", 0, 0, 0], ["O", "8c", 0.1094, 0.1094, 0.1094], ["O", "24g", 0.154, 0.154, 0.5429]], "relaxed_in": "revTPSS", "starting_structure": "a calculated one from the Materials Project"}, "notes_on_the_results": {"notes": ["Elastic constants in GPa (atoms relaxed under strains of about 1%): C₁₁ = 108, C₁₂ = 72.2, C₄₄ = 53.5.", "A polycrystal, by Hill's mean: bulk modulus 84.0 GPa, shear modulus 34.5 GPa, Young's modulus 90.9 GPa, Poisson's ratio 0.32."]}, "run_times": {"this_calculation": ["The learned potential PET-OMat, finite-difference Hessian to precondition DFT's relaxation, 3 runs (27 atoms): 10 to 12 s each on 4 vCPUs (AMD EPYC), summing to 33 s.", "VASP, revTPSS relaxation in a fixed cell for the elastic constants, 3 runs (27 atoms, 4×4×4 k-mesh): from 6.4 min (2 steps) to 11 min (4 steps) on 16 vCPUs, summing to 29 min.", "Together these used 7.7 vCPU-hours."]}}